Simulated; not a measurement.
{"material": "amorphous GaScO₃ on GaN", "family": "amorphous insulators on GaN and silicon carbide", "design": {"channel": "GaN", "host": "Ga", "guest": "Sc", "share": 0.5, "nitrogen": 0}, "what": "one cell of amorphous GaScO₃", "formula": "Ga23Sc23O69", "method": "Quenched from the melt with the learned potential PET-MAD, which also gave the vibrations, and relaxed with its cell in r²SCAN (our DFT code). The gap with vibrations is from one snapshot, so its difference from the gap at rest is noisy. A gap is at Γ. It passes over one filled level for every 20 anions, and up to as many empty ones that are spread over fewer than ten atoms. The optical permittivity is from r²SCAN in VASP.", "check_against_measurements": {"summary": "Barriers for holes were compared with 18 photoemission values from three groups, mostly of simple oxides on GaN. A change of insulator within one group's values was 0.63 eV off, against 1.03 eV for predicting no change, but among the metal oxides alone it was hardly better than predicting no change. Barriers for electrons failed the same check (1.6 eV off, no better than no change), and oxynitrides, the interface's own dipole and the other properties are unchecked.", "properties": {"barrier for holes": {"bar": "missed, with an error in a change of 0.63 eV, where 0.5 was allowed and predicting no change gives 1.03", "least_change_taken_as_resolved": "0.65 eV"}}, "failed": {"barrier for electrons": "an error in a change of 1.63 eV, against a bar of 0.50 and 1.60 for predicting no change"}}, "known_limit": "Against 12 measured cases on GaN and SiC, ten of this method's conduction edges were within about 0.8 eV, as often high as low. MgO's was about 3 eV too low, and that of an oxide of Al and Ti 1.5 eV too high. So a change in the barrier for electrons between insulators was no better than predicting none.", "caveats": ["By our own rule, a cell is partly crystallised if its cations' strongest Bragg peak is over half a perfect crystal's. Glassy ones have 0.15 to 0.4 of it, and some lie between.", "The hybrid's gaps of these glasses can miss those of real films by about 2 eV either way. Silica's is 9.9 eV against a measured 8.9 (Afanas'ev and Stesmans, 2000), and MgO's barriers on GaN are 2.3 eV for holes and 0.1 for electrons, against a measured 1.2 and 2.8 (Supardan and colleagues, 2019)."], "quench_ps": 15.0, "partly_crystallised": false, "density_g_cm3": 4.379, "optical_permittivity_zz": 3.775, "gap_ev": {"r2scan": 3.788, "hse06": 4.885, "dielectric_dependent_pbe0": 5.772, "dielectric_dependent_pbe0_with_vibrations": 5.468}, "cations": {"Ga": {"anions_around": 4.435, "median_bond_angstrom": 1.868}, "Sc": {"anions_around": 5.913, "median_bond_angstrom": 2.113}}, "largest_force_left_ev_angstrom": 0.056, "structure_from_learned_potential": {"lattice_angstrom": [[11.26, 0.0, 0.0], [0.0, 11.26, 0.0], [0.0, 0.0, 11.26]], "sites_fractional": [["O", 0.7372, 0.2548, 0.6794], ["Sc", 0.5272, 0.9007, 0.9266], ["Sc", 0.7512, 0.3491, 0.0813], ["O", 0.1399, 0.1921, 0.056], ["O", 0.0571, 0.5662, 0.584], ["O", 0.3996, 0.8217, 0.8353], ["O", 0.7557, 0.2085, 0.1944], ["Ga", 0.7377, 0.8459, 0.3525], ["O", 0.3105, 0.223, 0.8548], ["O", 0.1569, 0.4059, 0.2515], ["O", 0.6827, 0.9642, 0.0108], ["O", 0.884, 0.9471, 0.4104], ["O", 0.577, 0.6093, 0.7633], ["O", 0.2767, 0.6614, 0.4524], ["O", 0.5169, 0.0727, 0.2073], ["Sc", 0.73, 0.3327, 0.3445], ["Sc", 0.3786, 0.3752, 0.7621], ["O", 0.2354, 0.9772, 0.7426], ["O", 0.1906, 0.4088, 0.7549], ["Sc", 0.1461, 0.2698, 0.8836], ["Ga", 0.656, 0.0918, 0.123], ["Ga", 0.8407, 0.0986, 0.3299], ["Sc", 0.887, 0.6231, 0.2159], ["Sc", 0.6338, 0.2445, 0.8352], ["Ga", 0.3689, 0.6482, 0.0368], ["O", 0.6105, 0.2177, 0.0197], ["Ga", 0.0802, 0.4143, 0.6321], ["Ga", 0.7219, 0.6744, 0.7328], ["Ga", 0.2095, 0.3282, 0.123], ["O", 0.5873, 0.7823, 0.2902], ["O", 0.487, 0.7658, 0.0476], ["O", 0.7718, 0.6189, 0.8843], ["O", 0.9961, 0.6488, 0.0671], ["O", 0.2205, 0.7008, 0.7411], ["O", 0.7622, 0.7739, 0.6069], ["Ga", 0.1078, 0.7726, 0.105], ["O", 0.1489, 0.9121, 0.017], ["O", 0.1277, 0.9875, 0.2572], ["O", 0.219, 0.6991, 0.9921], ["Sc", 0.0055, 0.3723, 0.3478], ["O", 0.9548, 0.2131, 0.3198], ["Ga", 0.5282, 0.9947, 0.3535], ["O", 0.0006, 0.5818, 0.8422], ["O", 0.3842, 0.5646, 0.8902], ["Ga", 0.6149, 0.8804, 0.6226], ["O", 0.0014, 0.0458, 0.6079], ["O", 0.1784, 0.4172, 0.9876], ["O", 0.374, 0.357, 0.4145], ["Sc", 0.898, 0.1568, 0.7066], ["Ga", 0.1001, 0.0424, 0.1066], ["Ga", 0.6109, 0.7161, 0.1438], ["Ga", 0.4949, 0.4984, 0.2321], ["O", 0.6402, 0.9304, 0.4584], ["O", 0.8021, 0.537, 0.6616], ["O", 0.7499, 0.9799, 0.2386], ["Sc", 0.8389, 0.8985, 0.0933], ["O", 0.9486, 0.3451, 0.7038], ["Ga", 0.1603, 0.0289, 0.6083], ["Sc", 0.6057, 0.1693, 0.561], ["O", 0.3908, 0.9053, 0.3564], ["O", 0.7978, 0.9941, 0.679], ["Sc", 0.5787, 0.5207, 0.9157], ["Sc", 0.9004, 0.6158, 0.5012], ["O", 0.4905, 0.768, 0.5863], ["O", 0.9648, 0.8289, 0.1961], ["Sc", 0.3897, 0.0918, 0.7352], ["Ga", 0.7719, 0.9522, 0.8416], ["O", 0.2647, 0.1579, 0.5989], ["O", 0.9966, 0.7816, 0.5309], ["O", 0.0218, 0.1513, 0.8378], ["O", 0.1793, 0.9221, 0.4821], ["O", 0.8177, 0.7036, 0.365], ["Sc", 0.2001, 0.5814, 0.3062], ["O", 0.9046, 0.3298, 0.984], ["Ga", 0.8941, 0.9106, 0.5741], ["O", 0.5393, 0.0242, 0.6584], ["Sc", 0.2311, 0.8465, 0.8594], ["O", 0.0144, 0.5741, 0.3436], ["O", 0.7425, 0.1775, 0.438], ["Sc", 0.0424, 0.8559, 0.3511], ["O", 0.2734, 0.1586, 0.3372], ["O", 0.8888, 0.8538, 0.9137], ["O", 0.3669, 0.276, 0.1195], ["Sc", 0.4159, 0.6711, 0.7247], ["O", 0.9367, 0.0552, 0.0785], ["Sc", 0.1739, 0.5569, 0.8781], ["O", 0.8561, 0.4241, 0.4578], ["O", 0.4929, 0.3601, 0.8974], ["Ga", 0.4775, 0.4538, 0.4982], ["O", 0.7678, 0.7304, 0.1146], ["Sc", 0.4436, 0.7388, 0.4182], ["O", 0.4928, 0.2465, 0.6972], ["O", 0.5848, 0.5527, 0.1007], ["O", 0.6223, 0.3726, 0.5055], ["O", 0.4045, 0.5007, 0.6354], ["O", 0.6478, 0.8478, 0.7985], ["Ga", 0.258, 0.9977, 0.3554], ["Ga", 0.4357, 0.219, 0.9828], ["Sc", 0.1577, 0.7093, 0.5754], ["Ga", 0.7661, 0.3924, 0.5927], ["O", 0.505, 0.5689, 0.3822], ["Ga", 0.9083, 0.6903, 0.9356], ["O", 0.8189, 0.4496, 0.2145], ["O", 0.1727, 0.7447, 0.252], ["Sc", 0.4399, 0.2294, 0.2843], ["O", 0.4679, 0.0703, 0.9049], ["O", 0.4949, 0.138, 0.4301], ["O", 0.5701, 0.3563, 0.2544], ["Sc", 0.8734, 0.455, 0.8313], ["Ga", 0.9181, 0.1682, 0.9654], ["O", 0.7106, 0.398, 0.8944], ["O", 0.117, 0.3383, 0.4929], ["Ga", 0.2559, 0.2563, 0.4683], ["O", 0.3524, 0.5662, 0.1803], ["O", 0.7885, 0.1218, 0.8661]]}, "structure_after_r2scan": {"lattice_angstrom": [[11.51, -0.007, 0.239], [-0.007, 10.955, -0.048], [0.239, -0.048, 11.257]], "sites_fractional": [["O", 0.7362, 0.2519, 0.6757], ["Sc", 0.5296, 0.9018, 0.9278], ["Sc", 0.7349, 0.3606, 0.0784], ["O", 0.1429, 0.1934, 0.0603], ["O", 0.0598, 0.5666, 0.5813], ["O", 0.3997, 0.8313, 0.8393], ["O", 0.7564, 0.2129, 0.1872], ["Ga", 0.7386, 0.8451, 0.3547], ["O", 0.3139, 0.2189, 0.8589], ["O", 0.1614, 0.4029, 0.2585], ["O", 0.6848, 0.9613, 0.0129], ["O", 0.882, 0.9489, 0.4121], ["O", 0.5777, 0.6109, 0.7593], ["O", 0.2742, 0.662, 0.4531], ["O", 0.5183, 0.065, 0.2021], ["Sc", 0.7272, 0.3394, 0.3386], ["Sc", 0.3783, 0.3755, 0.7634], ["O", 0.2344, 0.9773, 0.7424], ["O", 0.1892, 0.4075, 0.7581], ["Sc", 0.1508, 0.2652, 0.888], ["Ga", 0.657, 0.0955, 0.121], ["Ga", 0.8408, 0.0992, 0.325], ["Sc", 0.8884, 0.6209, 0.216], ["Sc", 0.6313, 0.2371, 0.8326], ["Ga", 0.3681, 0.6462, 0.0366], ["O", 0.6072, 0.2238, 0.0231], ["Ga", 0.0835, 0.4145, 0.6375], ["Ga", 0.7218, 0.6766, 0.7322], ["Ga", 0.2147, 0.3297, 0.1249], ["O", 0.5894, 0.7873, 0.2865], ["O", 0.4945, 0.7568, 0.0432], ["O", 0.7708, 0.6221, 0.8813], ["O", 0.9976, 0.6479, 0.0604], ["O", 0.2211, 0.7014, 0.7451], ["O", 0.7573, 0.7766, 0.6026], ["Ga", 0.1049, 0.7712, 0.1055], ["O", 0.1435, 0.9147, 0.0195], ["O", 0.127, 0.9883, 0.2625], ["O", 0.2229, 0.6985, 0.9959], ["Sc", 0.0119, 0.3638, 0.3577], ["O", 0.9602, 0.2067, 0.3104], ["Ga", 0.5295, 0.9833, 0.346], ["O", 0.9978, 0.5802, 0.8388], ["O", 0.3875, 0.5635, 0.889], ["Ga", 0.614, 0.8756, 0.6195], ["O", 0.0057, 0.0493, 0.6084], ["O", 0.1816, 0.4188, 0.991], ["O", 0.3756, 0.3575, 0.4153], ["Sc", 0.9011, 0.1599, 0.7121], ["Ga", 0.0934, 0.0461, 0.1151], ["Ga", 0.616, 0.7137, 0.1399], ["Ga", 0.4928, 0.4956, 0.2297], ["O", 0.6376, 0.932, 0.4577], ["O", 0.803, 0.5374, 0.6582], ["O", 0.7517, 0.9789, 0.2398], ["Sc", 0.8414, 0.9, 0.0944], ["O", 0.9492, 0.3454, 0.7022], ["Ga", 0.1613, 0.0308, 0.6116], ["Sc", 0.6056, 0.1657, 0.5541], ["O", 0.3889, 0.8999, 0.3534], ["O", 0.8048, 0.9969, 0.6859], ["Sc", 0.5764, 0.5222, 0.9111], ["Sc", 0.9041, 0.6127, 0.4994], ["O", 0.4875, 0.768, 0.5863], ["O", 0.9626, 0.8301, 0.198], ["Sc", 0.3918, 0.0893, 0.7335], ["Ga", 0.7721, 0.9521, 0.8461], ["O", 0.2682, 0.1592, 0.6028], ["O", 0.9944, 0.7818, 0.5324], ["O", 0.0201, 0.1566, 0.8437], ["O", 0.1795, 0.916, 0.4861], ["O", 0.8179, 0.7015, 0.3667], ["Sc", 0.1991, 0.5806, 0.3098], ["O", 0.894, 0.3418, 0.983], ["Ga", 0.895, 0.9144, 0.5744], ["O", 0.5444, 0.0231, 0.6602], ["Sc", 0.2317, 0.8495, 0.8635], ["O", 0.0118, 0.57, 0.3418], ["O", 0.7424, 0.1818, 0.4317], ["Sc", 0.0376, 0.8553, 0.3524], ["O", 0.2773, 0.1544, 0.34], ["O", 0.8893, 0.8566, 0.9124], ["O", 0.3682, 0.2772, 0.1226], ["Sc", 0.4164, 0.6718, 0.7283], ["O", 0.9365, 0.0602, 0.082], ["Sc", 0.1643, 0.5592, 0.8822], ["O", 0.8559, 0.4206, 0.4536], ["O", 0.4931, 0.3582, 0.8921], ["Ga", 0.478, 0.4528, 0.4975], ["O", 0.7719, 0.7259, 0.1124], ["Sc", 0.4389, 0.736, 0.4206], ["O", 0.4891, 0.2471, 0.6888], ["O", 0.5904, 0.5438, 0.0981], ["O", 0.622, 0.3769, 0.5035], ["O", 0.4034, 0.5036, 0.6352], ["O", 0.6494, 0.8474, 0.8008], ["Ga", 0.2564, 0.9902, 0.3549], ["Ga", 0.4385, 0.222, 0.984], ["Sc", 0.1574, 0.716, 0.5796], ["Ga", 0.7607, 0.3918, 0.5878], ["O", 0.5046, 0.5689, 0.3788], ["Ga", 0.905, 0.69, 0.9358], ["O", 0.8037, 0.4587, 0.2123], ["O", 0.1661, 0.7432, 0.251], ["Sc", 0.441, 0.2232, 0.2845], ["O", 0.4844, 0.0794, 0.8966], ["O", 0.4978, 0.1324, 0.4264], ["O", 0.5689, 0.3528, 0.2541], ["Sc", 0.8678, 0.4537, 0.8285], ["Ga", 0.9134, 0.1765, 0.9715], ["O", 0.705, 0.3971, 0.8883], ["O", 0.1182, 0.3312, 0.4977], ["Ga", 0.2594, 0.2557, 0.4713], ["O", 0.3541, 0.5652, 0.1819], ["O", 0.7894, 0.1273, 0.8725]]}, "run_times": ["r²SCAN and HSE06 on the channel's crystal in our DFT code (4 atoms): 11 s on 16 vCPUs (Intel Xeon).", "melt, quench and vibrations of the glass with PET-MAD, 6 runs (115 atoms): 1,742 to 2,979 s each on 4 vCPUs (AMD EPYC, Intel Xeon).", "r²SCAN relaxation of the glass in our DFT code, 6 runs (115 atoms): 110 to 466 s each on 16 vCPUs (AMD EPYC, Intel Xeon).", "levels of the glass in our DFT code, once with HSE06 and twice with dielectric-dependent PBE0, 6 runs (115 atoms): 327 to 579 s each on 16 vCPUs (AMD EPYC).", "melt and quench of the insulator on the channel with PET-MAD, 10 runs (297 atoms): 629 to 1,609 s each on 16 vCPUs (AMD EPYC, Intel Xeon).", "r²SCAN relaxation of the stack in our DFT code, 10 runs (387 atoms): 337 to 1,281 s each on 16 vCPUs (Intel Xeon)."]}